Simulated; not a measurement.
{"formula": "RbBa2Mg2F9", "space_group": "R3m", "property": "relaxed structure and formation energy", "method": {"name": "r²SCAN", "program": "dft", "known_error": "On oxides and halides in our tests, it missed measured formation enthalpies by 0.07 eV per atom and volumes by 1% on average. Its competing phases and elements may have used any of our builds. Put on one zero, their energies agreed within 0.13 meV per atom in nine of ten, but about one magnetic run in fifty ended in another state."}, "notes": ["A learned potential took the relaxation's first steps, and DFT finished it. No distortion of lower symmetry was looked for, except any that an order of spins or orbitals brings, so the crystal may be unstable against one.", "The hull is built from a list of measured and predicted phases of these elements, in the same method. Most of those were relaxed by a learned potential and then loosely by DFT, which in a few left the potential's cell as it was.", "A label such as Ba1 counts that element's sites, in the structure's order.", "The formation energy is relative to bcc Rb, bcc Ba, hcp Mg and F₂ molecules.", "Our list of phases has no other structure of this formula, so none was compared.", "The gap of a halide in r²SCAN is typically 25 to 35% too narrow, by our tests."], "structure": {"cell": {"a": 5.774, "c": 20.891}, "sites": [["Rb", "3a", 0, 0, 0], ["Ba", "3a", 0, 0, 0.2129], ["Ba", "3a", 0, 0, 0.4174], ["Mg", "3a", 0, 0, 0.6056], ["Mg", "3a", 0, 0, 0.8226], ["F", "9b", 0.1632, 0.8368, 0.5444], ["F", "9b", 0.164, 0.836, 0.3166], ["F", "9b", 0.1667, 0.8333, 0.7763]], "relaxed_in": "r²SCAN", "before_relaxation": {"source": "a calculated one, made by putting other elements into a structure from the Materials Project or the Crystallography Open Database and relaxing it with the learned potential PET-OMat", "space_group": "R3m", "cell": {"a": 5.882, "c": 21.184}, "sites": [["Rb", "3a", 0, 0, 0], ["Ba", "3a", 0, 0, 0.2131], ["Ba", "3a", 0, 0, 0.4175], ["Mg", "3a", 0, 0, 0.6066], ["Mg", "3a", 0, 0, 0.8232], ["F", "9b", 0.1632, 0.8368, 0.5451], ["F", "9b", 0.1639, 0.8361, 0.3169], ["F", "9b", 0.1665, 0.8335, 0.7774]]}}, "values": {"formation_energy_eV_per_atom": -3.873, "energy_above_hull_meV_per_atom": 11, "cohesive_energy_eV_per_atom": 5.03, "band_gap_eV": 8.25, "gap_is_direct": true, "least_direct_gap_eV": 8.25, "density_g_per_cm3": 4.79, "volume_Å3_per_atom": 14.36, "magnetic_order": "none", "dimensions_of_bonding": 3, "is_polar": true, "nearest_neighbours_Å": {"Mg–F": 1.93, "Ba–F": 2.67, "Rb–F": 2.83}, "neighbours": {"Rb": "12 F (3 at 2.83, 6 at 2.91 and 3 at 3.07 Å) [RbF₁₂ anticuboctahedron]", "Ba1": "12 F (3 at 2.72, 3 at 2.73 and 6 at 2.89 Å) [BaF₁₂ cuboctahedron]", "Ba2": "12 F (3 at 2.67, 6 at 2.94 and 3 at 3.11 Å) [BaF₁₂ anticuboctahedron]", "Mg1 and Mg2": "6 F at 1.93 to 2.07 Å [MgF₆ octahedron, angles 86 to 99°]", "F1": "2 Mg at 2.05 and 2.07 Å (176° apart), 3 Ba (2 at 2.89 and 1 at 3.11 Å) and 1 Rb at 3.07 Å", "F2": "1 Mg at 1.93 Å, 2 Ba at 2.67 and 2.72 Å and 2 Rb at 2.91 Å", "F3": "1 Mg at 1.93 Å, 3 Ba (1 at 2.73 and 2 at 2.94 Å) and 1 Rb at 2.83 Å"}, "shortest_distances_of_other_pairs_Å": {"Ba–Mg": 3.54, "Rb–Mg": 3.57, "Rb–Ba": 3.77}, "lowest_mixture_of_other_formulas": [{"formula": "Ba2Mg3F10", "space_group": "C2/m", "share_of_atoms": 0.357, "formation_energy_eV_per_atom": -3.988, "structure_is_from": "the Materials Project"}, {"formula": "RbMgF3", "space_group": "Pm-3m", "share_of_atoms": 0.357, "formation_energy_eV_per_atom": -3.541, "structure_is_from": "the Materials Project"}, {"formula": "BaF2", "space_group": "Fm-3m", "share_of_atoms": 0.286, "formation_energy_eV_per_atom": -4.183, "structure_is_from": "the Materials Project"}], "energy_above_that_mixture_meV_per_atom": 11}, "notes_on_the_results": {"notes": ["Through its 12 F, Ba1 shares faces with 4 Ba and 6 Mg, and corners with 6 Ba. Through its 12 F, Ba2 shares faces with 4 Ba and 4 Mg, and corners with 6 Ba and 3 Mg. Through its 6 F, Mg1 shares faces with 4 Ba, and corners with 3 Ba and 3 Mg (Mg–F–Mg 176°). Through its 6 F, Mg2 shares faces with 6 Ba, and corners with 3 Mg (Mg–F–Mg 176°). That count leaves out Rb.", "No moments survive from a start with parallel spins.", "The band gap is direct, at Γ."]}, "run_times": {"relaxation_and_ground_state": ["The learned potential PET-MAD, first guess at the structure, which DFT may not use (14 atoms): 12 s on 4 vCPUs (AMD EPYC).", "r²SCAN single point, 2 runs (14 atoms): 33 s (196 k-points) and 39 s (4×4×4 k-mesh, spin-polarised) on 4 vCPUs (Intel Xeon).", "r²SCAN relaxation (14 atoms, 4×4×4 k-mesh, 5 steps): 35 s on 4 vCPUs (Intel Xeon).", "r²SCAN single point with band energies, 2 runs (14 atoms, 4×4×4 k-mesh): 16 s (bands at 3 k-points) and 29 s (bands at 48 k-points) on 4 vCPUs (Intel Xeon).", "Together these used 11 vCPU-minutes."]}}